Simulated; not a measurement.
{"formula": "Ga2CrMoO6", "space_group": "C2/c", "property": "lattice thermal conductivity", "of": {"temperature_K": 300}, "method": {"name": "the phonons' Boltzmann equation with three-phonon, four-phonon and isotope scattering but none by spins, and wave-like tunnelling between branches, on forces from r²SCAN+U", "program": "The DFT code, phono3py 4.13 and FourPhonon 1.3, with our own scripts for the force constants", "known_error": "In our test of r²SCAN near 300 K on 44 crystals that are bonded in three dimensions, it lay typically 13% above single crystals' measured values and 50% above polycrystals', and one in ten was off by a factor of 2. None of those was a metal or a magnet, or held hydrogen."}, "notes": ["Cr and Mo are ordered here on sites with like surroundings, over which a real sample may mix them at random. The conductivity is the ordered model's. Scattering by disorder is left out, so the disordered alloy's may be several times lower, above all where it mixes unlike masses.", "The conductivity is a mean over directions, for the perfect lattice as it is at 0 K, whether or not that survives to this temperature.", "The force constants were fitted to the forces in 36 randomly displaced supercells, with Born charges found by perturbation theory with PBEsol+U, on the crystal as relaxed in that, with a U of 2.8 eV on Cr and 4.38 eV on Mo.", "The strongest bonds set the cubic forces' share, which says little of a loosely held atom.", "The carriers' medians are weighted by the heat that each mode carries, and that of the free path needn't be the product of the other two. These medians follow whichever modes still carry the heat, so more scattering can raise them.", "Branches are counted from the lowest at each wavevector.", "The phonons' mesh has 350 wavevectors, and a listed mode's share of the heat is that of all its equivalent wavevectors together. The modes nearest Γ also stand for the longer waves that the mesh misses, so their shares, and those of the lowest frequencies, depend on the mesh.", "Tunnelling between branches is in the conductivity, and is left out of the shares of the heat and of the medians.", "The grains' walls are taken to scatter every phonon. The values by axis within one grain include tunnelling.", "The heat capacity and the diffusivity too are the vibrations' alone.", "Wavevectors q are in the reciprocal axes of the conventional cell.", "The remaining notes are on the crystal's structure and ground state.", "The gap in r²SCAN+U may be too narrow, but a U on Mo or W can also open a gap in a crystal that is really a metal.", "r²SCAN+U can choose the wrong magnetic order, or give one to a crystal that really has none."], "values": {"conductivity_W_per_m_K": 25, "conductivity_by_axis_W_per_m_K": {"a": 20, "b": 25, "c": 32}, "isotopically_pure_conductivity_W_per_m_K": 26, "conductivity_in_100_nm_grains_W_per_m_K": 11, "conductivity_by_axis_within_one_100_nm_grain_W_per_m_K": {"a": 8.0, "b": 9.8, "c": 14}, "frequency_below_which_heat_is_carried_in_100_nm_grains_cm-1": {"50%": 99, "90%": 237}, "percent_of_heat_by_the_lowest_three_branches_in_100_nm_grains": 62, "lattice_thermal_diffusivity_mm2_per_s": 9.5, "isochoric_heat_capacity_MJ_per_m3_K": 2.69, "heat_carriers": {"median_free_path_nm": 170, "median_speed_km_per_s": 3.4, "median_lifetime_ps": 44, "percent_of_heat_capacity_that_carries_half_the_heat": 0.78}, "frequency_below_which_heat_is_carried_cm-1": {"50%": 69, "90%": 156}, "percent_of_heat_by_frequency_cm-1": {"0 to 25": 4, "25 to 50": 27, "50 to 75": 26, "75 to 100": 19, "100 to 125": 9, "125 to 150": 4, "150 to 175": 3, "175 to 200": 2, "200 to 225": 1, "over 225": 5}, "percent_of_heat_by_branch": {"1": 28, "2": 34, "3": 20, "4": 3, "5": 2, "6": 2, "7 to 60": 12}, "modes_that_carry_the_most_heat": [{"branch": 2, "at": "q = (0, 1/5, 1/7)", "equivalent_wavevectors": 4, "frequency_cm-1": 43, "speed_km_per_s": 3.7, "lifetime_ps": 140, "percent_of_heat": 2.6}, {"branch": 3, "at": "q = (0, 1/5, 0)", "equivalent_wavevectors": 2, "frequency_cm-1": 51, "speed_km_per_s": 6.7, "lifetime_ps": 78, "percent_of_heat": 2.6}, {"branch": 2, "at": "q = (0, 1/5, 0)", "equivalent_wavevectors": 2, "frequency_cm-1": 29, "speed_km_per_s": 3.8, "lifetime_ps": 230, "percent_of_heat": 2.5}, {"branch": 3, "at": "q = (1/5, 0, 0)", "equivalent_wavevectors": 2, "frequency_cm-1": 46, "speed_km_per_s": 6.4, "lifetime_ps": 90, "percent_of_heat": 2.4}, {"branch": 2, "at": "q = (0, 0, 1/7)", "equivalent_wavevectors": 2, "frequency_cm-1": 35, "speed_km_per_s": 3.8, "lifetime_ps": 180, "percent_of_heat": 2.4}, {"branch": 2, "at": "q = (1/5, 0, 0)", "equivalent_wavevectors": 2, "frequency_cm-1": 24, "speed_km_per_s": 3.3, "lifetime_ps": 330, "percent_of_heat": 2.3}, {"branch": 3, "at": "q = (1/5, 1/5, 0)", "equivalent_wavevectors": 4, "frequency_cm-1": 70, "speed_km_per_s": 6.3, "lifetime_ps": 45, "percent_of_heat": 2.2}, {"branch": 3, "at": "q = (0, 0, 1/7)", "equivalent_wavevectors": 2, "frequency_cm-1": 65, "speed_km_per_s": 7.0, "lifetime_ps": 48, "percent_of_heat": 2.1}], "heat_capacity_weighted_anharmonic_linewidth_percent_of_frequency": 0.59, "cubic_forces_at_classical_thermal_displacements_percent_of_harmonic": 15, "four_phonon_percent_of_heat_carrying_phonons_scattering": 3, "tunnelling_percent_of_conductivity": 1}, "structure": {"cell": {"a": 9.673, "b": 8.916, "c": 5.314, "beta": 100.68}, "sites": [["Ga", "8f", 0.1916, 0.0929, 0.3077], ["Cr", "4e", 0, 0.4093, 0.25], ["Mo", "4e", 0, 0.7653, 0.25], ["O", "8f", 0.1107, 0.4183, 0.6134], ["O", "8f", 0.1153, 0.2564, 0.1286], ["O", "8f", 0.1338, 0.0755, 0.6168]], "relaxed_in": "r²SCAN+U (U = 1 eV on Cr and 2.7 eV on Mo)", "starting_structure": "a calculated one from the Alexandria database"}, "ground_state": {"method": "r²SCAN+U", "program": "dft", "energy_above_hull_meV_per_atom": 7, "magnetic_order": "antiferromagnetic"}, "notes_on_the_results": {"notes": ["The forces are those of the antiferromagnetic state that was calculated, at 0 K. Its spins then have less symmetry than the crystal, so the fit averages the force constants over their domains, and misses the harmonic forces by 0.3%. Heat that the spins carry is left out, and so is their scattering of phonons. That scattering would lower the lattice's part, above all where the spins are disordered. In our test at 300 K, MnF₂, MnO and MnTe, and NiO and Fe₂O₃ with a U, came out at 0.7 to 1.4 times their measured conductivities, but Cr₂O₃ at 3.4 times.", "The conductivity would be 3% higher without four-phonon scattering, and unchanged in the relaxation-time approximation.", "Our own correction for the longest sound waves, which phono3py's mesh samples poorly, gives 16% of the conductivity.", "By the fitted force constants, the lowest optical mode at Γ is 99 cm⁻¹, with 51% of its kinetic energy on Ga, 31% on Mo and 15% on O; and the lowest mode of the waves that double the cell, at q = (1/2, 1/2, 0), is 68 cm⁻¹, with 40% of its kinetic energy on Ga, 25% on Mo, 20% on O and 15% on Cr. A mode can be low because its atoms are heavy, so these shares needn't show which atom is held most loosely.", "A separate calculation of its harmonic spectrum, by frozen waves, found no imaginary mode at its own wavevectors."]}, "run_times": {"this_property": ["Drawing of randomly displaced supercells: 2 s on 4 vCPUs (AMD EPYC).", "r²SCAN+U single point, 40 runs (spin-polarised): from 23 s (120 atoms, 2 k-points) to 3.5 min (200 atoms, 6 k-points) on 16 vCPUs, summing to 40 min.", "PBEsol+U single point, 2 runs (40 atoms, spin-polarised): 19 s (24 k-points) and 44 s (96 k-points) on 16 vCPUs (AMD EPYC).", "PBEsol+U relaxation (40 atoms, 24 k-points, spin-polarised, 5 steps): 24 s on 16 vCPUs (AMD EPYC).", "PBEsol+U single point with band energies, 2 runs (40 atoms, 96 k-points, spin-polarised): 54 s (bands at 42 k-points) and 85 s (bands at 69 k-points) on 16 vCPUs (AMD EPYC).", "PBEsol+U DFPT permittivity and Born charges with their ground state (40 atoms, 36 k-points, further k-points of its own for the field's response, spin-polarised): 1.9 min on 16 vCPUs (AMD EPYC).", "phono3py and FourPhonon, phonon Boltzmann transport with three-phonon scattering and randomly sampled four-phonon processes, after a fit of force constants to given forces (20 atoms, 350 three-phonon q-points): 6.1 min on 16 vCPUs (AMD EPYC).", "Together these used 14 vCPU-hours."]}}